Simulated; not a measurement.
{"material": "amorphous Zr₆₆Ta₃₄ oxide", "family": "amorphous high-κ oxides", "design": {"base": "Zr", "second": "Ta", "second_percent": 34, "third": null, "third_percent": 0, "fourth": null, "fourth_percent": 0, "nitrogen": 0}, "nominal_atomic_percent": {"O": 68.45, "Ta": 10.73, "Zr": 20.82}, "method": "One cell of this glass, which learned potentials quenched from the melt and DFT then relaxed. One cell's values scatter about the glass's. Springs kept the hot anions from pairing. So fast a quench leaves more disorder than a real glass has, and the composition may really crystallise or unmix. VASP then calculated the cells in r²SCAN+rVV10 at one k-point, without spin. A cell counts as relaxed if no force is over 0.15 eV/Å. A learned potential proposes how the ions follow a strain or a field, and directions in which it slides are pinned. That can leave one cell's modulus a fifth too high. The moduli are Voigt's averages, an upper bound. Neighbours are counted within 1.32 times the cation's usual distance to its three nearest anions, and their means are over the cations. The mean bond length averages each kind of bond's median. The formation energy is from the elements' crystals and molecules, whose runs had their own cutoff and k-meshes, with no correction. The electrons' responses are plain r²SCAN's. The spectrum is of independent electrons on a finer mesh, with the empty bands raised by HSE06's shift. Tauc's line is fitted where α is 30,000 to 200,000 per cm, and no gap is given where it ends well below the cells' lowest transitions. The index is at 633 nm, from ε∞ in a finite field, with that spectrum's dispersion.", "check_against_measurements": {"summary": "Against measurements on dense films and bulk glasses of oxides and oxynitrides, this method's mean error, and its root-mean-square error in a change, were: density 1% low and 5% (45 cases); Young's modulus 18% low and 21% (29 cases); index 1% high and 3% (34 cases); dielectric constant κ 3% low and 37% (76 cases); Tauc gap 13% low and 23% (31 cases, and 1 with no value). Over amorphous materials of all sorts, they were 1% high and 2% for 50 bond lengths, and 1% high and 13% for 53 coordination numbers. No formation energy or thermal conductivity was compared.", "properties": {"density": {"bar": "met", "least_change_taken_as_resolved": "12%"}, "Young's modulus": {"bar": "missed, with an error in a change of 21% (23% among films), against a bar of 11% and 64% for predicting no change", "least_change_taken_as_resolved": "26%"}, "refractive index": {"bar": "missed, with an error in a change of 4.1% among films, against a bar of 3.5% and 19% for predicting no change", "least_change_taken_as_resolved": "7%"}, "dielectric constant κ": {"bar": "missed, with an error in a change of 37% (45% among films), against a bar of 15% and 90% for predicting no change", "least_change_taken_as_resolved": "57%"}, "Tauc gap": {"bar": "missed, with an error in a change of 23%, against a bar of 9% and 39% for predicting no change", "least_change_taken_as_resolved": "26%"}, "mean bond length": {"bar": "missed, with an error in a change of 2.7% among films, against a bar of 2% and 22% for predicting no change", "least_change_taken_as_resolved": "4%"}, "mean coordination number": {"bar": "missed, with an error in a change of 13% (15% among films), against a bar of 10% and 69% for predicting no change", "least_change_taken_as_resolved": "17%"}}}, "known_limit": "In the comparison with measurements, five of nine films with much La or Zr had a calculated κ of 1.6 to 1.8 times the measured one, though two of LaLuO₃ had a third too little. So a rise in κ that comes from adding either may not be real.", "atoms_in_the_cell": {"O": 67, "Ta": 10, "Zr": 21}, "density_g_per_cm3": 6.623, "youngs_modulus_gpa": 128.002, "mean_coordination": 6.387, "mean_bond_length_angstrom": 2.091, "formation_energy_ev_per_atom": -3.446, "static_dielectric_constant": 25.188, "refractive_index": 2.212, "tauc_gap_ev": 4.71, "bulk_modulus_gpa": 122.211, "shear_modulus_gpa": 48.287, "electronic_dielectric_constant": 4.709, "hse06_gap_between_levels_at_gamma_ev": 4.764, "failures": [], "structure_from_the_learned_potential": {"cubic_cell_side_angstrom": 10.674, "positions_angstrom": {"O": [[2.186, 8.673, 5.931], [4.41, 1.215, 9.53], [6.537, 8.824, 2.457], [9.611, 6.559, 2.343], [0.148, 3.289, 6.658], [10.512, 1.718, 0.267], [4.301, 0.304, 1.265], [5.859, 9.529, 4.819], [2.523, 5.254, 1.558], [7.897, 4.577, 1.481], [1.746, 3.567, 4.097], [8.671, 1.402, 1.946], [10.636, 7.608, 5.345], [9.66, 10.282, 9.386], [10.404, 1.495, 4.365], [1.911, 1.81, 2.124], [4.71, 2.269, 3.388], [2.953, 1.55, 6.931], [3.109, 8.775, 10.578], [0.749, 9.862, 3.602], [5.042, 4.18, 6.297], [6.956, 2.516, 0.299], [3.289, 3.007, 0.431], [7.072, 10.109, 0.395], [1.425, 2.706, 9.063], [9.704, 5.06, 4.966], [6.112, 2.544, 8.167], [9.628, 7.882, 9.673], [7.603, 7.116, 0.346], [1.504, 7.425, 2.916], [2.987, 6.321, 10.011], [8.193, 7.448, 4.308], [4.76, 6.945, 1.092], [3.696, 6.877, 7.153], [9.546, 9.396, 1.655], [0.882, 7.33, 0.45], [1.694, 0.097, 9.128], [3.62, 8.656, 2.303], [6.496, 6.169, 2.917], [3.605, 4.001, 8.731], [5.599, 8.468, 9.705], [5.927, 5.105, 9.877], [8.804, 9.321, 6.501], [1.652, 8.301, 8.339], [9.816, 3.646, 2.875], [0.098, 4.525, 0.362], [6.535, 0.726, 3.053], [5.259, 4.06, 1.527], [4.001, 4.911, 3.929], [3.327, 0.037, 4.498], [8.123, 4.529, 6.94], [7.211, 3.586, 4.155], [6.834, 10.49, 8.344], [8.208, 1.544, 6.12], [0.222, 0.368, 6.851], [9.973, 6.396, 7.404], [6.267, 6.577, 5.657], [9.214, 2.757, 8.883], [5.55, 1.334, 6.014], [1.064, 5.117, 8.343], [8.899, 5.037, 9.582], [1.256, 10.284, 0.943], [8.809, 10.027, 3.959], [4.229, 7.42, 4.428], [4.117, 9.811, 7.76], [2.346, 5.231, 6.035], [7.404, 7.597, 7.977]], "Ta": [[2.67, 7.177, 1.266], [7.923, 10.285, 2.077], [10.667, 3.422, 4.538], [5.325, 0.702, 7.956], [9.35, 0.224, 5.617], [6.101, 7.72, 4.101], [5.085, 0.569, 4.379], [9.738, 4.521, 7.941], [6.282, 5.853, 0.881], [4.253, 5.728, 5.585]], "Zr": [[5.195, 3.235, 10.002], [0.623, 9.088, 10.022], [10.134, 8.189, 3.483], [6.579, 2.726, 2.371], [2.506, 8.888, 3.955], [2.739, 0.952, 0.286], [0.197, 0.788, 2.247], [1.307, 6.902, 6.823], [7.787, 8.873, 9.389], [8.409, 5.274, 3.435], [5.111, 9.195, 0.888], [2.014, 4.498, 10.204], [3.232, 3.574, 2.616], [2.231, 10.34, 7.125], [6.798, 3.198, 6.289], [2.343, 3.444, 7.319], [9.658, 6.362, 0.314], [10.588, 1.292, 8.796], [8.481, 7.313, 6.385], [9.09, 3.144, 0.295], [3.874, 7.822, 8.881]]}}, "structure_relaxed_by_dft": {"cubic_cell_side_angstrom": 10.635, "positions_angstrom": {"O": [[2.197, 8.6, 5.919], [4.401, 1.181, 9.523], [6.524, 8.793, 2.43], [9.574, 6.538, 2.336], [0.147, 3.254, 6.653], [10.509, 1.705, 0.253], [4.284, 0.325, 1.331], [5.795, 9.505, 4.764], [2.51, 5.253, 1.558], [7.853, 4.544, 1.486], [1.762, 3.507, 4.133], [8.648, 1.427, 1.933], [10.61, 7.553, 5.318], [9.612, 10.267, 9.333], [10.33, 1.497, 4.352], [1.901, 1.811, 2.134], [4.685, 2.284, 3.364], [3.07, 1.513, 6.981], [3.11, 8.776, 10.543], [0.731, 9.84, 3.643], [4.99, 4.099, 6.255], [6.931, 2.499, 0.286], [3.256, 3.003, 0.417], [7.05, 10.098, 0.37], [1.428, 2.713, 8.997], [9.658, 5.053, 4.971], [6.077, 2.535, 8.132], [9.584, 7.864, 9.615], [7.572, 7.092, 0.347], [1.494, 7.422, 2.899], [2.966, 6.312, 9.967], [8.146, 7.431, 4.294], [4.73, 6.929, 1.063], [3.716, 6.822, 7.135], [9.525, 9.368, 1.631], [0.876, 7.314, 0.437], [1.687, 0.109, 9.097], [3.625, 8.631, 2.309], [6.473, 6.148, 2.891], [3.601, 4.003, 8.683], [5.59, 8.45, 9.667], [5.906, 5.092, 9.812], [8.762, 9.243, 6.482], [1.646, 8.29, 8.306], [9.802, 3.65, 2.861], [0.104, 4.509, 0.353], [6.519, 0.733, 3.036], [5.235, 4.055, 1.498], [3.996, 4.897, 3.9], [3.263, 0.058, 4.556], [8.086, 4.562, 6.933], [7.195, 3.571, 4.156], [6.781, 10.443, 8.251], [8.213, 1.543, 6.155], [0.248, 0.347, 6.803], [9.931, 6.376, 7.402], [6.256, 6.491, 5.611], [9.165, 2.744, 8.856], [5.565, 1.322, 5.955], [1.058, 5.111, 8.303], [8.85, 5.011, 9.567], [1.265, 10.231, 0.974], [8.76, 9.986, 3.932], [4.221, 7.386, 4.426], [4.106, 9.734, 7.734], [2.332, 5.211, 6.007], [7.337, 7.533, 7.947]], "Ta": [[2.661, 7.17, 1.261], [7.896, 10.258, 2.053], [10.626, 3.407, 4.544], [5.258, 0.709, 7.895], [9.312, 0.187, 5.607], [6.086, 7.71, 4.07], [5.026, 0.597, 4.329], [9.719, 4.5, 7.94], [6.252, 5.826, 0.87], [4.258, 5.694, 5.569]], "Zr": [[5.172, 3.224, 9.946], [0.606, 9.074, 9.993], [10.089, 8.162, 3.49], [6.563, 2.723, 2.352], [2.506, 8.857, 3.956], [2.727, 0.943, 0.299], [0.194, 0.794, 2.248], [1.295, 6.856, 6.813], [7.746, 8.869, 9.31], [8.375, 5.257, 3.426], [5.094, 9.184, 0.876], [1.999, 4.494, 10.159], [3.2, 3.577, 2.607], [2.234, 10.267, 7.088], [6.796, 3.191, 6.268], [2.38, 3.413, 7.267], [9.614, 6.359, 0.309], [10.557, 1.3, 8.734], [8.401, 7.193, 6.374], [9.056, 3.118, 0.303], [3.877, 7.795, 8.839]]}}, "run_times": ["melt and quench on the learned potential PET-MAD-S 1.6 (with VASP's single points, to correct its pressure), 6 runs (98 to 102 atoms): 5,400 to 8,865 s each on 4 vCPUs (AMD EPYC).", "r²SCAN+rVV10 relaxation in VASP, 6 runs (98 to 102 atoms): 266 to 1,012 s each on 16 vCPUs (AMD EPYC, Intel Xeon).", "r²SCAN response to a field in VASP, 4 runs (98 to 102 atoms): 1,520 to 2,243 s each on 16 vCPUs (AMD EPYC).", "r²SCAN+rVV10 force constants in VASP, 4 runs (98 to 102 atoms): 425 to 784 s each on 16 vCPUs (AMD EPYC, Intel Xeon).", "r²SCAN+rVV10 elastic constants in VASP, 6 runs (98 to 102 atoms): 612 to 1,377 s each on 16 vCPUs (AMD EPYC, Intel Xeon).", "HSE06 levels in VASP, 4 runs (98 to 102 atoms): 181 to 383 s each on 16 vCPUs (AMD EPYC, Intel Xeon).", "r²SCAN optical spectrum in VASP, 4 runs (98 to 102 atoms): 546 to 744 s each on 16 vCPUs (AMD EPYC, Intel Xeon)."]}